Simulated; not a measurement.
{"series": "A free film of HfO2, 6 layers of cations thick, with 4 in each, at its crystal's own lattice, doped with 1 × (1 Ca for Hf and 1 O vacancy) in the cell", "what_changes": "the phase and its face", "about": "These values are gathered from the members' own records, and the series may have further members that aren't given here. A pair of members is compared in the methods that have both. The methods disagree on it if two put it in opposite orders, each by more than any stated margin, and it's otherwise too close to tell if one is within that margin. Signs are counted likewise. A percentage is null where the mean size is within the margin. Agreement between methods doesn't show that they're right.", "quantities": [{"quantity": "the segregation energy from the middle to the top layer, in eV for each atom of the first-named dopant", "methods_and_checks": ["Single points, in VASP unless another code is named, on r²SCAN+rVV10 structures that the learned potential PET-MAD searched, at 0 K with static nuclei. One-shot HSE06 is HSE06's energy and levels on r²SCAN+rVV10's orbitals, without self-consistency. Each member is in the lowest form that was found to keep its phase and its dopants' depth, and their sites in those needn't be alike. r²SCAN+rVV10's segregation energies, against 4 estimated from annealed surfaces (Y in ZrO2 and Al2O3, Ca in MgO and Mg in Al2O3): 143% off on average (our mark is 50%), and 3 are too large in size; 4 of 4 have the right sign. This missed our marks. Their trends across dopants, and the solution energies, are unchecked. A search with twice the effort, from another seed, found a lower form, by over 0.05 eV a cell, in 3 of 35 of the dopants' depths that keep their phase. The largest gain was 1.05 eV a cell, or 70% of their mean solution energy."], "members": [{"member": "monoclinic (P2₁/c), (-111)", "note": "Its record lists doubts. With the dopants in the second layer, the O vacancy has ended at or partly at the top face, so the values there include its own segregation.", "r²SCAN+rVV10": -2.372, "r²SCAN": -2.255, "PBEsol": -2.153, "LDA": -2.286, "one-shot HSE06": -2.195}, {"member": "monoclinic (P2₁/c), (001)", "note": "Its record lists doubts. With the dopants in the second layer, the O vacancy has ended at or partly at the top face, so the values there include its own segregation.", "r²SCAN+rVV10": -2.742, "r²SCAN": -2.542, "PBEsol": -2.54, "LDA": -2.892, "one-shot HSE06": -2.432}, {"member": "polar orthorhombic (Pca2₁), (001), with 2 × (OH⁻ added on the polarisation's positive face and H⁺ added on its negative one)", "note": "Its record lists doubts. With the dopants in the middle, the bonds of a face's layer change by 0.42 Å, though the film passes our mark, so the values that count from it include that rearrangement. Its top is the polarisation's negative face.", "r²SCAN+rVV10": -1.006, "r²SCAN": -0.876, "PBEsol": -0.849, "LDA": -0.979, "one-shot HSE06": -0.806}, {"member": "polar orthorhombic (Pca2₁), (100)", "note": "Its record lists doubts. With the dopants in the second layer, the O vacancy has ended at or partly at the top face, so the values there include its own segregation. With the dopants in the middle, the bonds of a face's layer change by 0.44 Å, though the film passes our mark, so the values that count from it include that rearrangement.", "r²SCAN+rVV10": -1.561, "r²SCAN": -1.415, "PBEsol": -1.375, "LDA": -1.501, "one-shot HSE06": -1.314}, {"member": "tetragonal (P4₂/nmc), (101)", "note": "Its record lists doubts. With the dopants in the middle, the bonds of a face's layer change by 0.36 Å, though the film passes our mark, so the values that count from it include that rearrangement.", "r²SCAN+rVV10": -1.629, "r²SCAN": -1.54, "PBEsol": -1.466, "LDA": -1.557, "one-shot HSE06": -1.525}], "agreement": {"margin": 0.03, "all methods": {"on_each_member's_sign": {"agree": 5, "disagree": 0}, "on_each_pair's_order": {"agree": 10, "disagree": 0}}, "r²SCAN against r²SCAN+rVV10": {"on_each_member's_sign": {"agree": 5, "disagree": 0}, "on_each_pair's_order": {"agree": 10, "disagree": 0}, "mean_difference": 0.136, "mean_absolute_difference_as_percent_of_the_mean_size": 7.3, "mean_absolute_difference_in_changes_between_members_as_percent_of_their_mean_size": 5.9}, "PBEsol against r²SCAN+rVV10": {"on_each_member's_sign": {"agree": 5, "disagree": 0}, "on_each_pair's_order": {"agree": 10, "disagree": 0}, "mean_difference": 0.185, "mean_absolute_difference_as_percent_of_the_mean_size": 10.0, "mean_absolute_difference_in_changes_between_members_as_percent_of_their_mean_size": 3.8}, "LDA against r²SCAN+rVV10": {"on_each_member's_sign": {"agree": 5, "disagree": 0}, "on_each_pair's_order": {"agree": 10, "disagree": 0}, "mean_difference": 0.019, "mean_absolute_difference_as_percent_of_the_mean_size": 4.2, "mean_absolute_difference_in_changes_between_members_as_percent_of_their_mean_size": 12.1}, "one-shot HSE06 against r²SCAN+rVV10": {"on_each_member's_sign": {"agree": 5, "disagree": 0}, "on_each_pair's_order": {"agree": 10, "disagree": 0}, "mean_difference": 0.208, "mean_absolute_difference_as_percent_of_the_mean_size": 11.1, "mean_absolute_difference_in_changes_between_members_as_percent_of_their_mean_size": 11.3}}}, {"quantity": "the segregation energy from the middle to the second layer, in eV for each atom of the first-named dopant", "methods_and_checks": ["Single points, in VASP unless another code is named, on r²SCAN+rVV10 structures that the learned potential PET-MAD searched, at 0 K with static nuclei. One-shot HSE06 is HSE06's energy and levels on r²SCAN+rVV10's orbitals, without self-consistency. Each member is in the lowest form that was found to keep its phase and its dopants' depth, and their sites in those needn't be alike. r²SCAN+rVV10's segregation energies, against 4 estimated from annealed surfaces (Y in ZrO2 and Al2O3, Ca in MgO and Mg in Al2O3): 143% off on average (our mark is 50%), and 3 are too large in size; 4 of 4 have the right sign. This missed our marks. Their trends across dopants, and the solution energies, are unchecked. A search with twice the effort, from another seed, found a lower form, by over 0.05 eV a cell, in 3 of 35 of the dopants' depths that keep their phase. The largest gain was 1.05 eV a cell, or 70% of their mean solution energy."], "members": [{"member": "monoclinic (P2₁/c), (-111)", "note": "Its record lists doubts. With the dopants in the second layer, the O vacancy has ended at or partly at the top face, so the values there include its own segregation.", "r²SCAN+rVV10": -1.049, "r²SCAN": -0.951, "PBEsol": -0.913, "LDA": -1.086, "one-shot HSE06": -0.915}, {"member": "monoclinic (P2₁/c), (001)", "note": "Its record lists doubts. With the dopants in the second layer, the O vacancy has ended at or partly at the top face, so the values there include its own segregation.", "r²SCAN+rVV10": -1.387, "r²SCAN": -1.364, "PBEsol": -1.323, "LDA": -1.395, "one-shot HSE06": -1.473}, {"member": "polar orthorhombic (Pca2₁), (100)", "note": "Its record lists doubts. With the dopants in the second layer, the O vacancy has ended at or partly at the top face, so the values there include its own segregation. With the dopants in the middle, the bonds of a face's layer change by 0.44 Å, though the film passes our mark, so the values that count from it include that rearrangement.", "r²SCAN+rVV10": -0.747, "r²SCAN": -0.653, "PBEsol": -0.726, "LDA": -0.838, "one-shot HSE06": -0.63}, {"member": "tetragonal (P4₂/nmc), (101)", "note": "Its record lists doubts. With the dopants in the middle, the bonds of a face's layer change by 0.36 Å, though the film passes our mark, so the values that count from it include that rearrangement.", "r²SCAN+rVV10": -0.821, "r²SCAN": -0.809, "PBEsol": -0.799, "LDA": -0.844, "one-shot HSE06": -0.836}], "agreement": {"margin": 0.03, "all methods": {"on_each_member's_sign": {"agree": 4, "disagree": 0}, "on_each_pair's_order": {"agree": 5, "disagree": 0, "too_close_to_tell": 1}}, "r²SCAN against r²SCAN+rVV10": {"on_each_member's_sign": {"agree": 4, "disagree": 0}, "on_each_pair's_order": {"agree": 6, "disagree": 0}, "mean_difference": 0.0567, "mean_absolute_difference_as_percent_of_the_mean_size": 5.7, "mean_absolute_difference_in_changes_between_members_as_percent_of_their_mean_size": 15.3}, "PBEsol against r²SCAN+rVV10": {"on_each_member's_sign": {"agree": 4, "disagree": 0}, "on_each_pair's_order": {"agree": 6, "disagree": 0}, "mean_difference": 0.0607, "mean_absolute_difference_as_percent_of_the_mean_size": 6.1, "mean_absolute_difference_in_changes_between_members_as_percent_of_their_mean_size": 18.0}, "LDA against r²SCAN+rVV10": {"on_each_member's_sign": {"agree": 4, "disagree": 0}, "on_each_pair's_order": {"agree": 5, "disagree": 0, "too_close_to_tell": 1}, "mean_difference": -0.0398, "mean_absolute_difference_as_percent_of_the_mean_size": 4.0, "mean_absolute_difference_in_changes_between_members_as_percent_of_their_mean_size": 12.2}, "one-shot HSE06 against r²SCAN+rVV10": {"on_each_member's_sign": {"agree": 4, "disagree": 0}, "on_each_pair's_order": {"agree": 6, "disagree": 0}, "mean_difference": 0.0375, "mean_absolute_difference_as_percent_of_the_mean_size": 8.8, "mean_absolute_difference_in_changes_between_members_as_percent_of_their_mean_size": 36.9}}}, {"quantity": "the segregation energy from the second to the top layer, in eV for each atom of the first-named dopant", "methods_and_checks": ["Single points, in VASP unless another code is named, on r²SCAN+rVV10 structures that the learned potential PET-MAD searched, at 0 K with static nuclei. One-shot HSE06 is HSE06's energy and levels on r²SCAN+rVV10's orbitals, without self-consistency. Each member is in the lowest form that was found to keep its phase and its dopants' depth, and their sites in those needn't be alike. r²SCAN+rVV10's segregation energies, against 4 estimated from annealed surfaces (Y in ZrO2 and Al2O3, Ca in MgO and Mg in Al2O3): 143% off on average (our mark is 50%), and 3 are too large in size; 4 of 4 have the right sign. This missed our marks. Their trends across dopants, and the solution energies, are unchecked. A search with twice the effort, from another seed, found a lower form, by over 0.05 eV a cell, in 3 of 35 of the dopants' depths that keep their phase. The largest gain was 1.05 eV a cell, or 70% of their mean solution energy."], "members": [{"member": "monoclinic (P2₁/c), (-111)", "note": "Its record lists doubts. With the dopants in the second layer, the O vacancy has ended at or partly at the top face, so the values there include its own segregation.", "r²SCAN+rVV10": -1.322, "r²SCAN": -1.304, "PBEsol": -1.24, "LDA": -1.199, "one-shot HSE06": -1.28}, {"member": "monoclinic (P2₁/c), (001)", "note": "Its record lists doubts. With the dopants in the second layer, the O vacancy has ended at or partly at the top face, so the values there include its own segregation.", "r²SCAN+rVV10": -1.355, "r²SCAN": -1.178, "PBEsol": -1.217, "LDA": -1.497, "one-shot HSE06": -0.959}, {"member": "polar orthorhombic (Pca2₁), (100)", "note": "Its record lists doubts. With the dopants in the second layer, the O vacancy has ended at or partly at the top face, so the values there include its own segregation. With the dopants in the middle, the bonds of a face's layer change by 0.44 Å, though the film passes our mark, so the values that count from it include that rearrangement.", "r²SCAN+rVV10": -0.813, "r²SCAN": -0.762, "PBEsol": -0.649, "LDA": -0.663, "one-shot HSE06": -0.684}, {"member": "tetragonal (P4₂/nmc), (101)", "note": "Its record lists doubts. With the dopants in the middle, the bonds of a face's layer change by 0.36 Å, though the film passes our mark, so the values that count from it include that rearrangement.", "r²SCAN+rVV10": -0.808, "r²SCAN": -0.73, "PBEsol": -0.667, "LDA": -0.713, "one-shot HSE06": -0.688}], "agreement": {"margin": 0.03, "all methods": {"on_each_member's_sign": {"agree": 4, "disagree": 0}, "on_each_pair's_order": {"agree": 4, "disagree": 2}}, "r²SCAN against r²SCAN+rVV10": {"on_each_member's_sign": {"agree": 4, "disagree": 0}, "on_each_pair's_order": {"agree": 4, "disagree": 1, "too_close_to_tell": 1}, "mean_difference": 0.081, "mean_absolute_difference_as_percent_of_the_mean_size": 7.5, "mean_absolute_difference_in_changes_between_members_as_percent_of_their_mean_size": 23.4}, "PBEsol against r²SCAN+rVV10": {"on_each_member's_sign": {"agree": 4, "disagree": 0}, "on_each_pair's_order": {"agree": 4, "disagree": 0, "too_close_to_tell": 2}, "mean_difference": 0.131, "mean_absolute_difference_as_percent_of_the_mean_size": 12.2, "mean_absolute_difference_in_changes_between_members_as_percent_of_their_mean_size": 11.6}, "LDA against r²SCAN+rVV10": {"on_each_member's_sign": {"agree": 4, "disagree": 0}, "on_each_pair's_order": {"agree": 5, "disagree": 0, "too_close_to_tell": 1}, "mean_difference": 0.0565, "mean_absolute_difference_as_percent_of_the_mean_size": 11.9, "mean_absolute_difference_in_changes_between_members_as_percent_of_their_mean_size": 42.0}, "one-shot HSE06 against r²SCAN+rVV10": {"on_each_member's_sign": {"agree": 4, "disagree": 0}, "on_each_pair's_order": {"agree": 4, "disagree": 1, "too_close_to_tell": 1}, "mean_difference": 0.172, "mean_absolute_difference_as_percent_of_the_mean_size": 16.0, "mean_absolute_difference_in_changes_between_members_as_percent_of_their_mean_size": 49.8}}}, {"quantity": "the solution energy in the middle, against the dopants' and the host's own compounds, in eV for each atom of the first-named dopant", "methods_and_checks": ["Single points, in VASP unless another code is named, on r²SCAN+rVV10 structures that the learned potential PET-MAD searched, at 0 K with static nuclei. One-shot HSE06 is HSE06's energy and levels on r²SCAN+rVV10's orbitals, without self-consistency. Each member is in the lowest form that was found to keep its phase and its dopants' depth, and their sites in those needn't be alike. r²SCAN+rVV10's segregation energies, against 4 estimated from annealed surfaces (Y in ZrO2 and Al2O3, Ca in MgO and Mg in Al2O3): 143% off on average (our mark is 50%), and 3 are too large in size; 4 of 4 have the right sign. This missed our marks. Their trends across dopants, and the solution energies, are unchecked. A search with twice the effort, from another seed, found a lower form, by over 0.05 eV a cell, in 3 of 35 of the dopants' depths that keep their phase. The largest gain was 1.05 eV a cell, or 70% of their mean solution energy."], "members": [{"member": "monoclinic (P2₁/c), (-111)", "note": "Its record lists doubts. With the dopants in the second layer, the O vacancy has ended at or partly at the top face, so the values there include its own segregation.", "r²SCAN+rVV10": 1.73, "r²SCAN": 1.607, "PBEsol": 1.525, "LDA": 1.643, "one-shot HSE06": 1.495}, {"member": "monoclinic (P2₁/c), (001)", "note": "Its record lists doubts. With the dopants in the second layer, the O vacancy has ended at or partly at the top face, so the values there include its own segregation.", "r²SCAN+rVV10": 1.791, "r²SCAN": 1.694, "PBEsol": 1.585, "LDA": 1.682, "one-shot HSE06": 1.618}, {"member": "polar orthorhombic (Pca2₁), (001), with 2 × (OH⁻ added on the polarisation's positive face and H⁺ added on its negative one)", "note": "Its record lists doubts. With the dopants in the middle, the bonds of a face's layer change by 0.42 Å, though the film passes our mark, so the values that count from it include that rearrangement. Its top is the polarisation's negative face.", "r²SCAN+rVV10": -0.03, "r²SCAN": -0.171, "PBEsol": -0.201, "LDA": -0.121, "one-shot HSE06": -0.299}, {"member": "polar orthorhombic (Pca2₁), (100)", "note": "Its record lists doubts. With the dopants in the second layer, the O vacancy has ended at or partly at the top face, so the values there include its own segregation. With the dopants in the middle, the bonds of a face's layer change by 0.44 Å, though the film passes our mark, so the values that count from it include that rearrangement.", "r²SCAN+rVV10": 1.396, "r²SCAN": 1.294, "PBEsol": 1.151, "LDA": 1.127, "one-shot HSE06": 1.143}, {"member": "tetragonal (P4₂/nmc), (101)", "note": "Its record lists doubts. With the dopants in the middle, the bonds of a face's layer change by 0.36 Å, though the film passes our mark, so the values that count from it include that rearrangement.", "r²SCAN+rVV10": -0.003, "r²SCAN": -0.173, "PBEsol": -0.097, "LDA": 0.064, "one-shot HSE06": -0.278}], "agreement": {"margin": 0.03, "all methods": {"on_each_member's_sign": {"agree": 3, "disagree": 1, "too_close_to_tell": 1}, "on_each_pair's_order": {"agree": 9, "disagree": 0, "too_close_to_tell": 1}}, "r²SCAN against r²SCAN+rVV10": {"on_each_member's_sign": {"agree": 3, "disagree": 0, "too_close_to_tell": 2}, "on_each_pair's_order": {"agree": 9, "disagree": 0, "too_close_to_tell": 1}, "mean_difference": -0.127, "mean_absolute_difference_as_percent_of_the_mean_size": 12.8, "mean_absolute_difference_in_changes_between_members_as_percent_of_their_mean_size": 3.4}, "PBEsol against r²SCAN+rVV10": {"on_each_member's_sign": {"agree": 3, "disagree": 0, "too_close_to_tell": 2}, "on_each_pair's_order": {"agree": 9, "disagree": 0, "too_close_to_tell": 1}, "mean_difference": -0.184, "mean_absolute_difference_as_percent_of_the_mean_size": 18.6, "mean_absolute_difference_in_changes_between_members_as_percent_of_their_mean_size": 6.3}, "LDA against r²SCAN+rVV10": {"on_each_member's_sign": {"agree": 3, "disagree": 0, "too_close_to_tell": 2}, "on_each_pair's_order": {"agree": 9, "disagree": 0, "too_close_to_tell": 1}, "mean_difference": -0.0978, "mean_absolute_difference_as_percent_of_the_mean_size": 12.6, "mean_absolute_difference_in_changes_between_members_as_percent_of_their_mean_size": 12.9}, "one-shot HSE06 against r²SCAN+rVV10": {"on_each_member's_sign": {"agree": 3, "disagree": 0, "too_close_to_tell": 2}, "on_each_pair's_order": {"agree": 9, "disagree": 0, "too_close_to_tell": 1}, "mean_difference": -0.241, "mean_absolute_difference_as_percent_of_the_mean_size": 24.3, "mean_absolute_difference_in_changes_between_members_as_percent_of_their_mean_size": 4.4}}}, {"quantity": "the solution energy in the top layer, against the dopants' and the host's own compounds, in eV for each atom of the first-named dopant", "methods_and_checks": ["Single points, in VASP unless another code is named, on r²SCAN+rVV10 structures that the learned potential PET-MAD searched, at 0 K with static nuclei. One-shot HSE06 is HSE06's energy and levels on r²SCAN+rVV10's orbitals, without self-consistency. Each member is in the lowest form that was found to keep its phase and its dopants' depth, and their sites in those needn't be alike. r²SCAN+rVV10's segregation energies, against 4 estimated from annealed surfaces (Y in ZrO2 and Al2O3, Ca in MgO and Mg in Al2O3): 143% off on average (our mark is 50%), and 3 are too large in size; 4 of 4 have the right sign. This missed our marks. Their trends across dopants, and the solution energies, are unchecked. A search with twice the effort, from another seed, found a lower form, by over 0.05 eV a cell, in 3 of 35 of the dopants' depths that keep their phase. The largest gain was 1.05 eV a cell, or 70% of their mean solution energy."], "members": [{"member": "monoclinic (P2₁/c), (-111)", "note": "Its record lists doubts. With the dopants in the second layer, the O vacancy has ended at or partly at the top face, so the values there include its own segregation.", "r²SCAN+rVV10": -0.642, "r²SCAN": -0.648, "PBEsol": -0.628, "LDA": -0.642, "one-shot HSE06": -0.7}, {"member": "monoclinic (P2₁/c), (001)", "note": "Its record lists doubts. With the dopants in the second layer, the O vacancy has ended at or partly at the top face, so the values there include its own segregation.", "r²SCAN+rVV10": -0.951, "r²SCAN": -0.849, "PBEsol": -0.955, "LDA": -1.21, "one-shot HSE06": -0.814}, {"member": "polar orthorhombic (Pca2₁), (001), with 2 × (OH⁻ added on the polarisation's positive face and H⁺ added on its negative one)", "note": "Its record lists doubts. With the dopants in the middle, the bonds of a face's layer change by 0.42 Å, though the film passes our mark, so the values that count from it include that rearrangement. Its top is the polarisation's negative face.", "r²SCAN+rVV10": -1.036, "r²SCAN": -1.048, "PBEsol": -1.051, "LDA": -1.099, "one-shot HSE06": -1.105}, {"member": "polar orthorhombic (Pca2₁), (100)", "note": "Its record lists doubts. With the dopants in the second layer, the O vacancy has ended at or partly at the top face, so the values there include its own segregation. With the dopants in the middle, the bonds of a face's layer change by 0.44 Å, though the film passes our mark, so the values that count from it include that rearrangement.", "r²SCAN+rVV10": -0.164, "r²SCAN": -0.121, "PBEsol": -0.224, "LDA": -0.374, "one-shot HSE06": -0.17}, {"member": "tetragonal (P4₂/nmc), (101)", "note": "Its record lists doubts. With the dopants in the middle, the bonds of a face's layer change by 0.36 Å, though the film passes our mark, so the values that count from it include that rearrangement.", "r²SCAN+rVV10": -1.632, "r²SCAN": -1.712, "PBEsol": -1.563, "LDA": -1.493, "one-shot HSE06": -1.803}], "agreement": {"margin": 0.03, "all methods": {"on_each_member's_sign": {"agree": 5, "disagree": 0}, "on_each_pair's_order": {"agree": 9, "disagree": 1}}, "r²SCAN against r²SCAN+rVV10": {"on_each_member's_sign": {"agree": 5, "disagree": 0}, "on_each_pair's_order": {"agree": 10, "disagree": 0}, "mean_difference": 0.0094, "mean_absolute_difference_as_percent_of_the_mean_size": 5.5, "mean_absolute_difference_in_changes_between_members_as_percent_of_their_mean_size": 12.6}, "PBEsol against r²SCAN+rVV10": {"on_each_member's_sign": {"agree": 5, "disagree": 0}, "on_each_pair's_order": {"agree": 10, "disagree": 0}, "mean_difference": 0.0008, "mean_absolute_difference_as_percent_of_the_mean_size": 3.7, "mean_absolute_difference_in_changes_between_members_as_percent_of_their_mean_size": 8.6}, "LDA against r²SCAN+rVV10": {"on_each_member's_sign": {"agree": 5, "disagree": 0}, "on_each_pair's_order": {"agree": 9, "disagree": 1}, "mean_difference": -0.0786, "mean_absolute_difference_as_percent_of_the_mean_size": 15.2, "mean_absolute_difference_in_changes_between_members_as_percent_of_their_mean_size": 30.2}, "one-shot HSE06 against r²SCAN+rVV10": {"on_each_member's_sign": {"agree": 5, "disagree": 0}, "on_each_pair's_order": {"agree": 10, "disagree": 0}, "mean_difference": -0.0334, "mean_absolute_difference_as_percent_of_the_mean_size": 10.0, "mean_absolute_difference_in_changes_between_members_as_percent_of_their_mean_size": 20.4}}}, {"quantity": "the change in the top's vacuum level over the bottom's, with the dopants in the top layer, in eV", "methods_and_checks": [{"for": ["monoclinic (P2₁/c), (-111)", "monoclinic (P2₁/c), (001)", "polar orthorhombic (Pca2₁), (100)", "tetragonal (P4₂/nmc), (101)"], "about": "Single points, in VASP unless another code is named, on r²SCAN+rVV10 structures that the learned potential PET-MAD searched, at 0 K with static nuclei. One-shot HSE06 is HSE06's energy and levels on r²SCAN+rVV10's orbitals, without self-consistency. Each member is in the lowest form that was found to keep its phase and its dopants' depth, and their sites in those needn't be alike. It hasn't been checked against measurements. A search with twice the effort, from another seed, found a lower form, by over 0.05 eV a cell, in 3 of 35 of the dopants' depths that keep their phase. The largest gain was 1.05 eV a cell, or 70% of their mean solution energy. A doped film often has several nearly tied forms, and which is lowest can change the vacuum's step by 1 eV, or as much as its whole size."}, {"for": ["polar orthorhombic (Pca2₁), (001), with 2 × (OH⁻ added on the polarisation's positive face and H⁺ added on its negative one)"], "about": "Single points, in VASP unless another code is named, on r²SCAN+rVV10 structures that the learned potential PET-MAD searched, at 0 K with static nuclei. One-shot HSE06 is HSE06's energy and levels on r²SCAN+rVV10's orbitals, without self-consistency. Each member is in the lowest form that was found to keep its phase and its dopants' depth, and their sites in those needn't be alike. It hasn't been checked against measurements. A search with twice the effort, from another seed, found a lower form, by over 0.05 eV a cell, in 3 of 35 of the dopants' depths that keep their phase. The largest gain was 1.05 eV a cell, or 70% of their mean solution energy. With hydrogen on the faces, the levels depend on which of several nearly tied arrangements is lowest. In 33 of our first 94 watered films with several forms, those within 0.1 eV of each other differed by over 0.5 eV in the vacuum's step, and by up to 1.9 eV, or 30% of an ionisation energy. A doped film often has several nearly tied forms, and which is lowest can change the vacuum's step by 1 eV, or as much as its whole size."}], "members": [{"member": "monoclinic (P2₁/c), (-111)", "note": "Its record lists doubts. With the dopants in the second layer, the O vacancy has ended at or partly at the top face, so the values there include its own segregation."}, {"member": "monoclinic (P2₁/c), (001)", "note": "Its record lists doubts. With the dopants in the second layer, the O vacancy has ended at or partly at the top face, so the values there include its own segregation. "}, {"member": "polar orthorhombic (Pca2₁), (001), with 2 × (OH⁻ added on the polarisation's positive face and H⁺ added on its negative one)", "note": "Its record lists doubts. With the dopants in the middle, the bonds of a face's layer change by 0.42 Å, though the film passes our mark, so the values that count from it include that rearrangement. Its top is the polarisation's negative face.", "r²SCAN+rVV10": 0.95, "r²SCAN": 0.95, "LDA": 0.94}, {"member": "polar orthorhombic (Pca2₁), (100)", "note": "Its record lists doubts. With the dopants in the second layer, the O vacancy has ended at or partly at the top face, so the values there include its own segregation. With the dopants in the middle, the bonds of a face's layer change by 0.44 Å, though the film passes our mark, so the values that count from it include that rearrangement.", "r²SCAN+rVV10": -0.9, "r²SCAN": -0.9, "PBEsol": -0.87, "LDA": -0.86}, {"member": "tetragonal (P4₂/nmc), (101)", "note": "Its record lists doubts. With the dopants in the middle, the bonds of a face's layer change by 0.36 Å, though the film passes our mark, so the values that count from it include that rearrangement.", "r²SCAN+rVV10": -0.45, "r²SCAN": -0.45, "PBEsol": -0.46, "LDA": -0.46}]}]}